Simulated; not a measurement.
{"formula": "NbS2", "space_group": "R3m", "property": "core-level binding energy in X-ray photoemission", "of": {"line": "S 2p3/2"}, "method": {"name": "HSE06 without the valence electrons' spin–orbit coupling, with a core electron taken out of one atom in a supercell of 60 atoms, and the valence electrons relaxed (ΔSCF)", "program": "dft", "known_error": "In our tests without moments, this calculation in HSE06 missed 25 measured lines of B to Ti by 0.45 eV on average, mostly on the low side."}, "notes": ["The spins were started in the crystal's antiferromagnetic order.", "Counted from the valence band's top, an energy tells as much of that top as of the atom's charge, and a spectrum that is counted from the Fermi level would lie higher.", "The sites of S are numbered as the structure lists them, and a value without a site is the mean over its atoms.", "The energies are the calculation's own, with no measured line to set their scale. In the supercell, the DFT code's search for a lower state of the electrons was off. Satellites, vibrations and surfaces are left out.", "The remaining notes are on the crystal's structure and ground state.", "r²SCAN+rVV10 can choose the wrong magnetic order, or give one to a crystal that really has none."], "caution": "The crystal's structure or ground state is in some doubt; see the notes after the results.", "values": {"binding_energy_from_the_valence_band_top_eV": 160.4, "binding_energy_from_the_valence_band_top_by_site_eV": {"S1": 160.41, "S2": 160.39}, "counted_from": "the valence band's top"}, "structure": {"cell": {"a": 3.34, "c": 18.383}, "sites": [["Nb", "3a", 0, 0, 0], ["S", "3a", 0, 0, 0.2487], ["S", "3a", 0, 0, 0.4183]], "relaxed_in": "r²SCAN+rVV10", "starting_structure": "a calculated one from the Materials Project"}, "ground_state": {"method": "r²SCAN+rVV10", "program": "dft", "energy_above_hull_meV_per_atom": 0, "magnetic_order": "antiferromagnetic"}, "notes_on_the_results": {"notes": ["The same calculation in plain r²SCAN gives a mean of 162.56 eV. Part of that difference is the core's own, and alike in all of the element's crystals.", "The hole leaves the supercell charged. The DFT code adds 0.14 eV for its periodic images, with the electrons' permittivity of 7.8 to 20.3 that it gives in PBEsol+U.", "The remaining notes are on the crystal's structure and ground state.", "In its magnetic order, a distortion shifts atoms by up to 0.01 Å, which is averaged out in the structure that is given.", "Calculated moments can open a gap as narrow as this crystal's in one that is really a metal, as r²SCAN's do in TaSe₂, though a real gap may also be wider."]}, "run_times": {"this_property": ["HSE06 single point (12 atoms, 40 k-points, spin-polarised): 40 s on 16 vCPUs (AMD EPYC).", "PBEsol+U DFPT permittivity and Born charges with their ground state (12 atoms, 144 k-points, 192-point k-mesh for the field's response in a reduced basis, spin-polarised): 5.8 min on 16 vCPUs (AMD EPYC).", "pydefect, image-charge correction: 2 s on 4 vCPUs (AMD EPYC).", "HSE06 ΔSCF core-level binding energy from a ground state and a core-hole run, 2 runs (60 atoms, 8 k-points, spin-polarised): 56 min each on 32 vCPUs (AMD EPYC).", "r²SCAN+rVV10 single point (12 atoms, 40 k-points, spin-polarised): 18 s on 4 vCPUs (AMD EPYC).", "r²SCAN single point (12 atoms, 40 k-points, spin-polarised): 10 s on 4 vCPUs (AMD EPYC).", "r²SCAN ΔSCF core-level binding energy from a ground state and a core-hole run, 2 runs (60 atoms, 8 k-points, spin-polarised): 1.9 to 4.3 min each on 16 vCPUs.", "Together these used 63 vCPU-hours."]}}